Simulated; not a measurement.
{"series": "Core levels after adsorption of SiMe2Cl2 on bare silicides and aluminides", "what_changes": "the compound", "about": "These values are gathered from the members' own records, and the series may have further members that aren't given here. A pair of members is compared in the methods that have both. The methods disagree on it if two put it in opposite orders, each by more than any stated margin, and it's otherwise too close to tell if one is within that margin. Signs are counted likewise. A percentage is null where the mean size is within the margin. Agreement between methods doesn't show that they're right.", "quantities": [{"quantity": "Si 2p3/2 binding energy from the Fermi level, in eV", "methods_and_checks": ["Plane-wave PAW DFT in VASP 6.6.1, as the difference of total energies with and without a core hole, corrected on a surface for the hole's periodic images. Each functional takes the same structure, which r²SCAN+rVV10 in our DFT code relaxed, mostly from a learned potential's proposal. Each element's binding energies are tied to one measured line, so the functionals' agreement on their size shows little, and it's their changes between members that test them. The runs have a frozen core, and on our test molecules r²SCAN's 2p shifts of Al, Si, P and S were on average 6 to 7% larger than all-electron PySCF's, by up to 0.6 eV, and some metals' were off by as large a share or more. A small shift whose initial- and final-state parts nearly cancel can be off by a larger one. A member with unlike atoms of an element gives the sort that its note names. Unless the quantity names an element, that atom can be of another element from one member to the next, as the one that binds comes first. Outside metals each face has its own zero, its vacuum level, so a change of binding energy between faces includes that of their potentials, and spectra wouldn't show it as it stands. Members can differ in their site and coverage, and their own records have the known errors."], "members": [{"member": "bare NiSi(010), in the setting Pnma, whose b is the shortest axis", "note": "2p3/2 of Si in SiMe2Cl2, bonded to 2 C and 2 Cl; its sort is unchecked against measurements", "r²SCAN": 102.6, "RPBE": 102.45, "PBEsol": 102.4}, {"member": "bare RuAl(110)", "note": "2p3/2 of Si in SiMe2Cl2, bonded to 2 C and 2 Cl; its sort is unchecked against measurements", "r²SCAN": 102.39, "RPBE": 102.22, "PBEsol": 102.19}], "agreement": {"margin": 0.1, "all methods": {"on_each_member's_sign": {"agree": 2, "disagree": 0}, "on_each_pair's_order": {"agree": 1, "disagree": 0}}, "RPBE against r²SCAN": {"on_each_member's_sign": {"agree": 2, "disagree": 0}, "on_each_pair's_order": {"agree": 1, "disagree": 0}, "mean_difference": -0.16, "mean_absolute_difference_as_percent_of_the_mean_size": 0.2, "mean_absolute_difference_in_changes_between_members_as_percent_of_their_mean_size": 9.5}, "PBEsol against r²SCAN": {"on_each_member's_sign": {"agree": 2, "disagree": 0}, "on_each_pair's_order": {"agree": 1, "disagree": 0}, "mean_difference": -0.2, "mean_absolute_difference_as_percent_of_the_mean_size": 0.2, "mean_absolute_difference_in_changes_between_members_as_percent_of_their_mean_size": 0.0}}}, {"quantity": "shift from free SiMe2Cl2's Si bonded to 2 C and 2 Cl, in eV", "methods_and_checks": ["Plane-wave PAW DFT in VASP 6.6.1, as the difference of total energies with and without a core hole, corrected on a surface for the hole's periodic images. Each functional takes the same structure, which r²SCAN+rVV10 in our DFT code relaxed, mostly from a learned potential's proposal. Each element's binding energies are tied to one measured line, so the functionals' agreement on their size shows little, and it's their changes between members that test them. The runs have a frozen core, and on our test molecules r²SCAN's 2p shifts of Al, Si, P and S were on average 6 to 7% larger than all-electron PySCF's, by up to 0.6 eV, and some metals' were off by as large a share or more. A small shift whose initial- and final-state parts nearly cancel can be off by a larger one. A member with unlike atoms of an element gives the sort that its note names. Unless the quantity names an element, that atom can be of another element from one member to the next, as the one that binds comes first. Outside metals each face has its own zero, its vacuum level, so a change of binding energy between faces includes that of their potentials, and spectra wouldn't show it as it stands. Members can differ in their site and coverage, and their own records have the known errors."], "members": [{"member": "bare NiSi(010), in the setting Pnma, whose b is the shortest axis", "note": "2p3/2 of Si in SiMe2Cl2, bonded to 2 C and 2 Cl; counted from free SiMe2Cl2's Si bonded to 2 C and 2 Cl; its sort is unchecked against measurements", "r²SCAN": -0.74, "RPBE": -0.91, "PBEsol": -0.85}, {"member": "bare RuAl(110)", "note": "2p3/2 of Si in SiMe2Cl2, bonded to 2 C and 2 Cl; counted from free SiMe2Cl2's Si bonded to 2 C and 2 Cl; its sort is unchecked against measurements", "r²SCAN": -0.92, "RPBE": -1.1, "PBEsol": -1.0}], "agreement": {"margin": 0.1, "all methods": {"on_each_member's_sign": {"agree": 2, "disagree": 0}, "on_each_pair's_order": {"agree": 1, "disagree": 0}}, "RPBE against r²SCAN": {"on_each_member's_sign": {"agree": 2, "disagree": 0}, "on_each_pair's_order": {"agree": 1, "disagree": 0}, "mean_difference": -0.175, "mean_absolute_difference_as_percent_of_the_mean_size": 21.1, "mean_absolute_difference_in_changes_between_members_as_percent_of_their_mean_size": 5.6}, "PBEsol against r²SCAN": {"on_each_member's_sign": {"agree": 2, "disagree": 0}, "on_each_pair's_order": {"agree": 1, "disagree": 0}, "mean_difference": -0.095, "mean_absolute_difference_as_percent_of_the_mean_size": 11.4, "mean_absolute_difference_in_changes_between_members_as_percent_of_their_mean_size": 16.7}}}, {"quantity": "Cl 2p3/2 binding energy from the Fermi level, in eV", "methods_and_checks": ["Plane-wave PAW DFT in VASP 6.6.1, as the difference of total energies with and without a core hole, corrected on a surface for the hole's periodic images. Each functional takes the same structure, which r²SCAN+rVV10 in our DFT code relaxed, mostly from a learned potential's proposal. Each element's binding energies are tied to one measured line, so the functionals' agreement on their size shows little, and it's their changes between members that test them. The runs have a frozen core, and on our test molecules r²SCAN's 2p shifts of Al, Si, P and S were on average 6 to 7% larger than all-electron PySCF's, by up to 0.6 eV, and some metals' were off by as large a share or more. A small shift whose initial- and final-state parts nearly cancel can be off by a larger one. A member with unlike atoms of an element gives the sort that its note names. Unless the quantity names an element, that atom can be of another element from one member to the next, as the one that binds comes first. Outside metals each face has its own zero, its vacuum level, so a change of binding energy between faces includes that of their potentials, and spectra wouldn't show it as it stands. Members can differ in their site and coverage, and their own records have the known errors."], "members": [{"member": "bare NiSi(010), in the setting Pnma, whose b is the shortest axis", "note": "2p3/2 of Cl in SiMe2Cl2, bonded to Si, and to Ni of the surface; its sort is unchecked against measurements", "r²SCAN": 200.41, "RPBE": 200.38, "PBEsol": 200.34}, {"member": "bare RuAl(110)", "note": "2p3/2 of Cl in SiMe2Cl2, bonded to Si, and to Ru of the surface; its sort is unchecked against measurements", "r²SCAN": 200.45, "RPBE": 200.4, "PBEsol": 200.37}], "agreement": {"margin": 0.1, "all methods": {"on_each_member's_sign": {"agree": 2, "disagree": 0}, "on_each_pair's_order": {"agree": 0, "disagree": 0, "too_close_to_tell": 1}}, "RPBE against r²SCAN": {"on_each_member's_sign": {"agree": 2, "disagree": 0}, "on_each_pair's_order": {"agree": 0, "disagree": 0, "too_close_to_tell": 1}, "mean_difference": -0.04, "mean_absolute_difference_as_percent_of_the_mean_size": 0.0, "mean_absolute_difference_in_changes_between_members_as_percent_of_their_mean_size": null}, "PBEsol against r²SCAN": {"on_each_member's_sign": {"agree": 2, "disagree": 0}, "on_each_pair's_order": {"agree": 0, "disagree": 0, "too_close_to_tell": 1}, "mean_difference": -0.075, "mean_absolute_difference_as_percent_of_the_mean_size": 0.0, "mean_absolute_difference_in_changes_between_members_as_percent_of_their_mean_size": null}}}, {"quantity": "shift from free SiMe2Cl2's Cl bonded to Si, in eV", "methods_and_checks": ["Plane-wave PAW DFT in VASP 6.6.1, as the difference of total energies with and without a core hole, corrected on a surface for the hole's periodic images. Each functional takes the same structure, which r²SCAN+rVV10 in our DFT code relaxed, mostly from a learned potential's proposal. Each element's binding energies are tied to one measured line, so the functionals' agreement on their size shows little, and it's their changes between members that test them. The runs have a frozen core, and on our test molecules r²SCAN's 2p shifts of Al, Si, P and S were on average 6 to 7% larger than all-electron PySCF's, by up to 0.6 eV, and some metals' were off by as large a share or more. A small shift whose initial- and final-state parts nearly cancel can be off by a larger one. A member with unlike atoms of an element gives the sort that its note names. Unless the quantity names an element, that atom can be of another element from one member to the next, as the one that binds comes first. Outside metals each face has its own zero, its vacuum level, so a change of binding energy between faces includes that of their potentials, and spectra wouldn't show it as it stands. Members can differ in their site and coverage, and their own records have the known errors."], "members": [{"member": "bare NiSi(010), in the setting Pnma, whose b is the shortest axis", "note": "2p3/2 of Cl in SiMe2Cl2, bonded to Si, and to Ni of the surface; counted from free SiMe2Cl2's Cl bonded to Si; its sort is unchecked against measurements", "r²SCAN": -0.69, "RPBE": -0.82, "PBEsol": -0.74}, {"member": "bare RuAl(110)", "note": "2p3/2 of Cl in SiMe2Cl2, bonded to Si, and to Ru of the surface; counted from free SiMe2Cl2's Cl bonded to Si; its sort is unchecked against measurements", "r²SCAN": -0.62, "RPBE": -0.76, "PBEsol": -0.65}], "agreement": {"margin": 0.1, "all methods": {"on_each_member's_sign": {"agree": 2, "disagree": 0}, "on_each_pair's_order": {"agree": 0, "disagree": 0, "too_close_to_tell": 1}}, "RPBE against r²SCAN": {"on_each_member's_sign": {"agree": 2, "disagree": 0}, "on_each_pair's_order": {"agree": 0, "disagree": 0, "too_close_to_tell": 1}, "mean_difference": -0.135, "mean_absolute_difference_as_percent_of_the_mean_size": 20.6, "mean_absolute_difference_in_changes_between_members_as_percent_of_their_mean_size": null}, "PBEsol against r²SCAN": {"on_each_member's_sign": {"agree": 2, "disagree": 0}, "on_each_pair's_order": {"agree": 0, "disagree": 0, "too_close_to_tell": 1}, "mean_difference": -0.04, "mean_absolute_difference_as_percent_of_the_mean_size": 6.1, "mean_absolute_difference_in_changes_between_members_as_percent_of_their_mean_size": null}}}, {"quantity": "C 1s binding energy from the Fermi level, in eV", "methods_and_checks": ["Plane-wave PAW DFT in VASP 6.6.1, as the difference of total energies with and without a core hole, corrected on a surface for the hole's periodic images. Each functional takes the same structure, which r²SCAN+rVV10 in our DFT code relaxed, mostly from a learned potential's proposal. Each element's binding energies are tied to one measured line, so the functionals' agreement on their size shows little, and it's their changes between members that test them. The runs have a frozen core, and on our test molecules r²SCAN's 2p shifts of Al, Si, P and S were on average 6 to 7% larger than all-electron PySCF's, by up to 0.6 eV, and some metals' were off by as large a share or more. A small shift whose initial- and final-state parts nearly cancel can be off by a larger one. A member with unlike atoms of an element gives the sort that its note names. Unless the quantity names an element, that atom can be of another element from one member to the next, as the one that binds comes first. Outside metals each face has its own zero, its vacuum level, so a change of binding energy between faces includes that of their potentials, and spectra wouldn't show it as it stands. Members can differ in their site and coverage, and their own records have the known errors."], "members": [{"member": "bare NiSi(010), in the setting Pnma, whose b is the shortest axis", "note": "1s of C in SiMe2Cl2, bonded to 3 H and Si; its own record has a doubt; its sort is unchecked against measurements. With a hole in every cell the work function is under 2 eV, so the species probably draws too many electrons.", "r²SCAN": 284.99, "RPBE": 285.02, "PBEsol": 284.95}, {"member": "bare RuAl(110)", "note": "1s of C in SiMe2Cl2, bonded to 3 H and Si; its own record has a doubt; its sort is unchecked against measurements. With a hole in every cell the work function is under 2 eV, so the species probably draws too many electrons.", "r²SCAN": 285.04, "RPBE": 285.02, "PBEsol": 284.97}], "agreement": {"margin": 0.1, "all methods": {"on_each_member's_sign": {"agree": 2, "disagree": 0}, "on_each_pair's_order": {"agree": 0, "disagree": 0, "too_close_to_tell": 1}}, "RPBE against r²SCAN": {"on_each_member's_sign": {"agree": 2, "disagree": 0}, "on_each_pair's_order": {"agree": 0, "disagree": 0, "too_close_to_tell": 1}, "mean_difference": 0.005, "mean_absolute_difference_as_percent_of_the_mean_size": 0.0, "mean_absolute_difference_in_changes_between_members_as_percent_of_their_mean_size": null}, "PBEsol against r²SCAN": {"on_each_member's_sign": {"agree": 2, "disagree": 0}, "on_each_pair's_order": {"agree": 0, "disagree": 0, "too_close_to_tell": 1}, "mean_difference": -0.055, "mean_absolute_difference_as_percent_of_the_mean_size": 0.0, "mean_absolute_difference_in_changes_between_members_as_percent_of_their_mean_size": null}}}, {"quantity": "shift from free SiMe2Cl2's C bonded to 3 H and Si, in eV", "methods_and_checks": ["Plane-wave PAW DFT in VASP 6.6.1, as the difference of total energies with and without a core hole, corrected on a surface for the hole's periodic images. Each functional takes the same structure, which r²SCAN+rVV10 in our DFT code relaxed, mostly from a learned potential's proposal. Each element's binding energies are tied to one measured line, so the functionals' agreement on their size shows little, and it's their changes between members that test them. The runs have a frozen core, and on our test molecules r²SCAN's 2p shifts of Al, Si, P and S were on average 6 to 7% larger than all-electron PySCF's, by up to 0.6 eV, and some metals' were off by as large a share or more. A small shift whose initial- and final-state parts nearly cancel can be off by a larger one. A member with unlike atoms of an element gives the sort that its note names. Unless the quantity names an element, that atom can be of another element from one member to the next, as the one that binds comes first. Outside metals each face has its own zero, its vacuum level, so a change of binding energy between faces includes that of their potentials, and spectra wouldn't show it as it stands. Members can differ in their site and coverage, and their own records have the known errors."], "members": [{"member": "bare NiSi(010), in the setting Pnma, whose b is the shortest axis", "note": "1s of C in SiMe2Cl2, bonded to 3 H and Si; counted from free SiMe2Cl2's C bonded to 3 H and Si; its own record has a doubt; its sort is unchecked against measurements. With a hole in every cell the work function is under 2 eV, so the species probably draws too many electrons.", "r²SCAN": -0.81, "RPBE": -0.92, "PBEsol": -0.89}, {"member": "bare RuAl(110)", "note": "1s of C in SiMe2Cl2, bonded to 3 H and Si; counted from free SiMe2Cl2's C bonded to 3 H and Si; its own record has a doubt; its sort is unchecked against measurements. With a hole in every cell the work function is under 2 eV, so the species probably draws too many electrons.", "r²SCAN": -0.74, "RPBE": -0.88, "PBEsol": -0.8}], "agreement": {"margin": 0.1, "all methods": {"on_each_member's_sign": {"agree": 2, "disagree": 0}, "on_each_pair's_order": {"agree": 0, "disagree": 0, "too_close_to_tell": 1}}, "RPBE against r²SCAN": {"on_each_member's_sign": {"agree": 2, "disagree": 0}, "on_each_pair's_order": {"agree": 0, "disagree": 0, "too_close_to_tell": 1}, "mean_difference": -0.125, "mean_absolute_difference_as_percent_of_the_mean_size": 16.1, "mean_absolute_difference_in_changes_between_members_as_percent_of_their_mean_size": null}, "PBEsol against r²SCAN": {"on_each_member's_sign": {"agree": 2, "disagree": 0}, "on_each_pair's_order": {"agree": 0, "disagree": 0, "too_close_to_tell": 1}, "mean_difference": -0.07, "mean_absolute_difference_as_percent_of_the_mean_size": 9.0, "mean_absolute_difference_in_changes_between_members_as_percent_of_their_mean_size": null}}}, {"quantity": "shift from the substrate's own line, of a surface atom that the species has changed, in eV", "methods_and_checks": ["Plane-wave PAW DFT in VASP 6.6.1, as the difference of total energies with and without a core hole, corrected on a surface for the hole's periodic images. Each functional takes the same structure, which r²SCAN+rVV10 in our DFT code relaxed, mostly from a learned potential's proposal. Each element's binding energies are tied to one measured line, so the functionals' agreement on their size shows little, and it's their changes between members that test them. The runs have a frozen core, and on our test molecules r²SCAN's 2p shifts of Al, Si, P and S were on average 6 to 7% larger than all-electron PySCF's, by up to 0.6 eV, and some metals' were off by as large a share or more. A small shift whose initial- and final-state parts nearly cancel can be off by a larger one. A member with unlike atoms of an element gives the sort that its note names. Unless the quantity names an element, that atom can be of another element from one member to the next, as the one that binds comes first. Outside metals each face has its own zero, its vacuum level, so a change of binding energy between faces includes that of their potentials, and spectra wouldn't show it as it stands. Members can differ in their site and coverage, and their own records have the known errors."], "members": [{"member": "bare NiSi(010), in the setting Pnma, whose b is the shortest axis", "note": "2p3/2 of surface Ni bonded to 4 Si, and to Cl of the species; its sort is unchecked against measurements", "r²SCAN": -0.87, "RPBE": -0.85, "PBEsol": -0.83}, {"member": "bare RuAl(110)", "note": "3d5/2 of surface Ru bonded to 6 Al and 4 Ru, and to Cl of the species; its sort is unchecked against measurements", "r²SCAN": 0.0, "RPBE": -0.01, "PBEsol": 0.01}], "agreement": {"margin": 0.1, "all methods": {"on_each_member's_sign": {"agree": 1, "disagree": 0, "too_close_to_tell": 1}, "on_each_pair's_order": {"agree": 1, "disagree": 0}}, "RPBE against r²SCAN": {"on_each_member's_sign": {"agree": 1, "disagree": 0, "too_close_to_tell": 1}, "on_each_pair's_order": {"agree": 1, "disagree": 0}, "mean_difference": 0.005, "mean_absolute_difference_as_percent_of_the_mean_size": 3.4, "mean_absolute_difference_in_changes_between_members_as_percent_of_their_mean_size": 3.4}, "PBEsol against r²SCAN": {"on_each_member's_sign": {"agree": 1, "disagree": 0, "too_close_to_tell": 1}, "on_each_pair's_order": {"agree": 1, "disagree": 0}, "mean_difference": 0.025, "mean_absolute_difference_as_percent_of_the_mean_size": 5.7, "mean_absolute_difference_in_changes_between_members_as_percent_of_their_mean_size": 3.4}}}]}